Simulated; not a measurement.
{"formula": "Bi2FeSnO6", "space_group": "P2_1/c", "property": "band gap", "method": {"name": "HSE06, without phonons or spin–orbit coupling, but for the values that name the coupling", "program": "dft", "known_error": "In our tests on 44 magnetic insulators of 3d metals, HSE06 missed the measured gap, mostly an edge of absorption, by 0.7 eV on average, and was usually too wide."}, "notes": ["HSE06's band edges were sought on its k-mesh, at points where the ground state's bands lie at or near their edges, and where its own levels pointed to a narrower gap. So a place that symmetry doesn't fix is usually taken from those bands, and is only rough.", "Excitations within a partly filled d shell can absorb light far below this gap.", "That is with the moments along c, and is only an estimate, since a magnet's band edges may be other states in the two methods.", "Coordinates of k are in the reciprocal axes of the conventional cell.", "The remaining notes are on the crystal's structure and ground state.", "r²SCAN+U can choose the wrong magnetic order, or give one to a crystal that really has none."], "values": {"band_gap_eV": 2.94, "gap_type": "indirect", "valence_top_at": "zone-boundary point k = (0, 0.5, 0)", "conduction_bottom_at": "near k = (0.28, 0.01, 0.02)", "least_direct_gap_eV": 3.05, "least_direct_gap_at": "near k = (0.24, 0.01, 0.03)", "band_gap_with_spin_orbit_eV": 2.48, "sizes_of_the_largest_moments_within_atomic_spheres_μB": {"Fe": 3.46}}, "structure": {"cell": {"a": 5.539, "b": 6.016, "c": 9.507, "beta": 124.6}, "sites": [["Bi", "4e", 0.2384, 0.0469, 0.7502], ["Fe", "2a", 0, 0, 0], ["Sn", "2d", 0.5, 0, 0.5], ["O", "4e", 0.1348, 0.1723, 0.453], ["O", "4e", 0.279, 0.7004, 0.4451], ["O", "4e", 0.3681, 0.0389, 0.2476]], "relaxed_in": "r²SCAN+U (U = 2.5 eV on Fe)", "starting_structure": "a calculated one from the Alexandria database"}, "ground_state": {"method": "r²SCAN+U", "program": "dft", "energy_above_hull_meV_per_atom": 63, "band_gap_eV": 2.56, "band_gap_with_spin_orbit_eV": 2.1, "magnetic_order": "antiferromagnetic"}, "notes_on_the_results": {"notes": ["The gap with spin–orbit coupling is HSE06's, less the 0.46 eV that the coupling takes from the gap in r²SCAN+U on this structure."]}, "run_times": {"this_property": ["HSE06 single point with band energies, 2 runs (20 atoms, 36 k-points, bands at 9 k-points, spin-polarised): 91 s to 1.9 min each on 16 vCPUs (AMD EPYC).", "PBEsol+U single point, 2 runs (20 atoms, 12 k-points, spin-polarised): 9 to 12 s each on 4 vCPUs (AMD EPYC).", "PBEsol+U search for the lowest filling of the orbitals (20 atoms, 12 k-points, spin-polarised, light settings): 20 s on 4 vCPUs (AMD EPYC).", "Together these used 57 vCPU-minutes."]}}